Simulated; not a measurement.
{"formula": "ScAu6Zn5", "space_group": "Cmmm", "property": "relaxed structure and formation energy", "method": {"name": "r²SCAN", "program": "dft", "known_error": "On alloys and other crystals with few anions or none in our tests, it missed measured formation enthalpies by 0.05 eV per atom and volumes by 1.5% on average. Its competing phases and elements may have used any of our builds. Put on one zero, their energies agreed within 0.13 meV per atom in nine of ten, but about one magnetic run in fifty ended in another state."}, "notes": ["The values with spin–orbit coupling rest on a further run, with no atom moved. All the others leave it out.", "The hull is built from a list of measured and predicted phases of these elements, in the same method. Most of those were relaxed by a learned potential and then loosely by DFT, which in a few left the potential's cell as it was.", "In our tests the cohesive energies of 22 transition metals missed by 0.4 eV per atom on average, and a compound carries its elements' errors in proportion.", "The states at the Fermi level are averaged over about 0.1 eV.", "A label such as Au1 counts that element's sites, in the structure's order.", "The formation energy is relative to hcp Sc (ferromagnetic in r²SCAN, unlike the real metal; the moments lower that metal by about 40 meV per Sc atom), fcc Au and hcp Zn.", "Our list of phases has no other structure of this formula, so none was compared."], "structure": {"cell": {"a": 4.562, "b": 13.59, "c": 6.289}, "sites": [["Sc", "2a", 0, 0, 0], ["Au", "4l", 0, 0.5, 0.2602], ["Au", "8n", 0, 0.1732, 0.2532], ["Zn", "2d", 0, 0, 0.5], ["Zn", "4i", 0, 0.3383, 0], ["Zn", "4j", 0, 0.3377, 0.5]], "relaxed_in": "r²SCAN", "before_relaxation": {"source": "a calculated one from the Alexandria database", "space_group": "Cmmm", "cell": {"a": 4.568, "b": 13.693, "c": 6.454}, "sites": [["Sc", "2a", 0, 0, 0], ["Au", "4l", 0, 0.5, 0.2629], ["Au", "8n", 0, 0.1729, 0.2518], ["Zn", "2d", 0, 0, 0.5], ["Zn", "4i", 0, 0.3395, 0], ["Zn", "4j", 0, 0.3367, 0.5]]}}, "values": {"formation_energy_eV_per_atom": -0.343, "energy_above_hull_meV_per_atom": 41, "cohesive_energy_eV_per_atom": 3.0, "band_gap_eV": 0.0, "states_at_fermi_level_per_eV_per_atom": 0.3, "unenhanced_sommerfeld_coefficient_mJ_per_K2_per_mol_of_atoms": 0.7, "density_g_per_cm3": 13.23, "volume_Å3_per_atom": 16.25, "magnetic_order": "none", "formation_energy_with_spin_orbit_eV_per_atom": -0.353, "band_gap_with_spin_orbit_eV": 0.0, "states_at_fermi_level_with_spin_orbit_per_eV_per_atom": 0.3, "dimensions_of_bonding": 3, "is_polar": false, "nearest_neighbours_Å": {"Au–Zn": 2.67, "Sc–Au": 2.81}, "neighbours": {"Sc": "8 Au (4 at 2.81 and 4 at 2.84 Å) and 6 Zn (2 at 3.14 and 4 at 3.17 Å)", "Au1": "6 Zn (2 at 2.67, 2 at 2.73 and 2 at 2.74 Å), 2 Sc at 2.81 Å and 1 Au at 3.02 Å", "Au2": "7 Zn at 2.72 to 2.82 Å, 1 Sc at 2.84 Å and 6 Au at 3.09 to 3.28 Å", "Zn1": "8 Au (4 at 2.73 and 4 at 2.82 Å), 2 Sc at 3.14 Å and 4 Zn at 3.17 Å", "Zn2": "8 Au (2 at 2.74, 2 at 2.75 and 4 at 2.79 Å), 2 Zn at 3.14 Å and 2 Sc at 3.17 Å", "Zn3": "8 Au (2 at 2.67, 2 at 2.72 and 4 at 2.76 Å) and 4 Zn (2 at 3.14 and 2 at 3.17 Å)"}, "lowest_mixture_of_other_formulas": [{"formula": "AuZn", "space_group": "P2_13", "share_of_atoms": 0.583, "formation_energy_eV_per_atom": -0.232, "structure_is_by_analogy": true}, {"formula": "ScAu2", "space_group": "I4/mmm", "share_of_atoms": 0.25, "formation_energy_eV_per_atom": -0.874, "structure_is_from": "the Materials Project"}, {"formula": "AuZn3", "space_group": "Pm-3n", "share_of_atoms": 0.167, "formation_energy_eV_per_atom": -0.18, "structure_is_from": "the Materials Project"}], "energy_above_that_mixture_meV_per_atom": 41}, "notes_on_the_results": {"notes": ["DFT reaches this structure both by itself and after a learned potential has taken the relaxation's first steps. No distortion of lower symmetry was looked for, except any that an order of spins or orbitals brings, so the crystal may be unstable against one.", "The AuZn in the mixture lies 10 meV per atom below a measured form, which is in space group Pm-3m (COD 1510322).", "No lower state came from starting with parallel or opposed spins."]}, "run_times": {"relaxation_and_ground_state": ["The learned potential PET-MAD, first guess at the structure, which DFT may not use (12 atoms): 9 s on 4 vCPUs (AMD EPYC).", "r²SCAN single point, 9 runs (12 atoms): from 18 s (162 k-points, light settings) to 45 s (432 k-points) on 4 vCPUs (Intel Xeon), summing to 4.5 min.", "r²SCAN single point, 4 runs (24 atoms, spin-polarised, light settings): from 15 s (100 k-points) to 19 s (96 k-points) on 16 vCPUs (AMD EPYC), summing to 67 s.", "r²SCAN relaxation, 3 runs (12 atoms): from 8 s (192 k-points, 2 steps) to 15 s (432 k-points, 4 steps) on 16 vCPUs, summing to 37 s.", "r²SCAN relaxation (12 atoms, 72 k-points, 5 steps): 24 s on 4 vCPUs (Intel Xeon).", "r²SCAN single point with band energies (12 atoms, 216 k-points, bands at 214 k-points): 14 s on 16 vCPUs (AMD EPYC).", "r²SCAN single point with density of states (12 atoms, 135 k-points, 1,080-point k-mesh for the density of states): 9 s on 16 vCPUs (AMD EPYC).", "r²SCAN+SOC single point with density of states (12 atoms, 135 k-points, 1,080-point k-mesh for the density of states): 33 s on 16 vCPUs (AMD EPYC).", "Together these used 63 vCPU-minutes."]}}